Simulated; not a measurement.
{"formula": "LiEu2(CN2)Br3", "space_group": "Fd-3m", "property": "surface energy and band edges", "of": {"face": "(3 1 1)", "terminations": ["half a plane of Eu2Br2, with EuBr at 0.21 Å beneath it as cut", "half a plane of Eu2Br2, with NBr at 0.57 Å beneath it as cut"]}, "method": {"name": "r²SCAN on a slab", "program": "dft"}, "notes": ["The cut leaves half of one plane on each side, and a face that ends in a whole plane can have very different values.", "The cut breaks 10.3 Eu–Br (3.21 to 3.59 Å), 5.2 Li–Br (2.77 Å) and 4.6 Eu–N (2.55 Å) bonds per nm², for the two new faces together.", "The slab's two sides differ, so its energy and stress are their means, and any pair of numbers is in the order of the terminations.", "The slab is bare and stoichiometric. A learned potential (PET-OMat) chose its cut and starting positions, from which r²SCAN relaxed it, with its middle held.", "The remaining notes are on the crystal's structure and ground state.", "r²SCAN can make the volume of a compound of divalent Eu 5% too small.", "r²SCAN puts europium's filled 4f states too high, so the real gap may be much wider than r²SCAN's.", "r²SCAN can choose the wrong magnetic order, or give one to a crystal that really has none."], "caution": "Some of these results are doubtful; see the notes after them.", "values": {"mean_surface_energy_J_per_m2": null, "ionisation_energy_eV": null, "electron_affinity_eV": null}, "structure": {"origin_choice": 2, "cell": {"a": 14.504}, "sites": [["Li", "16c", 0, 0, 0], ["Eu", "32e", 0.2781, 0.2781, 0.2781], ["C", "16d", 0.5, 0.5, 0.5], ["N", "32e", 0.4512, 0.4512, 0.4512], ["Br", "48f", 0.3224, 0.125, 0.125]], "relaxed_in": "r²SCAN", "starting_structure": "a calculated one from the Materials Project", "slab": {"atoms": 108, "thickness_A": 13.1, "surface_cell": {"a": 10.26, "b": 17.76, "gamma": 106.8}}}, "ground_state": {"method": "r²SCAN", "program": "dft", "energy_above_hull_meV_per_atom": 0, "magnetic_order": "ferromagnetic"}, "notes_on_the_results": {"notes": ["More than 3.5 Å below the face, neighbouring atoms move 0.6 Å against each other as the slab relaxes, so it may no longer be a piece of this crystal. So its figures are unreliable, and none is given as a value."], "on_the_method": {"known_error": "None applies, since it gives no value."}}, "run_times": {"this_property": ["The learned potential PET-OMat, first guess at the structure, which DFT may not use (36 atoms): 9 s on 4 vCPUs (AMD EPYC).", "The learned potential PET-OMat, screening and relaxations of candidate slabs, 5 runs: from 7 s (at most 96 atoms) to 15 min (at most 200 atoms, 5 faces) on 16 vCPUs, summing to 33 min.", "r²SCAN relaxation in a fixed cell, 4 runs (spin-polarised, cell with vacuum): from 1.8 min (72 atoms, 4 k-points, 5 steps) to 5.7 min (108 atoms, 2 k-points, 8 steps) on 16 vCPUs (AMD EPYC), summing to 14 min.", "r²SCAN relaxation in a fixed cell, 2 runs (12 k-points, spin-polarised, cell with vacuum): 8.2 min (108 atoms, 5 steps) and 24 min (180 atoms, 10 steps) on 32 vCPUs (AMD EPYC).", "r²SCAN single point, 8 runs (spin-polarised): from 58 s (36 atoms, 48 k-points) to 12 min (180 atoms, 4 k-points, cell with vacuum) on 16 vCPUs (AMD EPYC), summing to 39 min.", "r²SCAN single point, 2 runs (36 atoms, spin-polarised): 36 s (16 k-points) and 52 s (24 k-points) on 4 vCPUs (AMD EPYC).", "r²SCAN single point, 4 runs (24 k-points, spin-polarised, cell with vacuum): from 10 min (108 atoms) to 61 min (180 atoms) on 32 vCPUs, summing to 2.6 h.", "r²SCAN single point with band energies (108 atoms, 4 k-points, bands at 8 k-points, spin-polarised, cell with vacuum): 5.9 min on 16 vCPUs (AMD EPYC).", "r²SCAN single point with band energies (36 atoms, 2×2×2 k-mesh, bands at 1 k-point, spin-polarised): 22 s on 4 vCPUs (AMD EPYC).", "r²SCAN single point with band energies (180 atoms, 24 k-points, bands at 14 k-points, spin-polarised, cell with vacuum): 48 min on 32 vCPUs (Intel Xeon).", "HSE06 single point, 2 runs (spin-polarised): 28 s (36 atoms, 2×2×2 k-mesh) and 7.5 min (72 atoms, 4 k-points, cell with vacuum) on 16 vCPUs (AMD EPYC).", "r²SCAN single point, with its SCF unconverged (108 atoms, 4 k-points, spin-polarised, cell with vacuum): 60 min on 16 vCPUs (AMD EPYC).", "r²SCAN single point, unfinished (108 atoms, 4 k-points, spin-polarised, cell with vacuum): 5.0 h on 32 vCPUs (AMD EPYC).", "Together these used 328 vCPU-hours.", "These runs were for 4 cuts of its faces together."]}}